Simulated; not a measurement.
{"formula": "CsAgBr2", "space_group": "P4/nmm", "property": "lattice thermal conductivity", "of": {"temperature_K": 300}, "method": {"name": "the phonons' Boltzmann equation by relaxation times, with three-phonon and isotope scattering, and wave-like tunnelling between branches, on forces from r²SCAN+rVV10", "program": "The DFT code and phono3py 4.13, with our own scripts for the force constants", "known_error": "In our tests near 300 K, some in PBEsol, crystals that were too anharmonic for this method or had imaginary modes came out at 0.3 to 4 times the measured value."}, "notes": ["The crystal is taken as perfectly ordered, and any mixing of its elements on one kind of site, as in a solid solution, would usually lower the conductivity, and greatly if their masses differ widely.", "An element's sites are numbered in the order in which the structure lists them.", "Wavevectors q are in the reciprocal axes of the conventional cell.", "The remaining notes are on the crystal's structure and ground state.", "r²SCAN+rVV10 puts Cu's and Ag's filled d levels too high, so such a compound's gap is typically 1 to 2 eV too narrow, and can close."], "caution": "Some of these results are doubtful; see the notes after them.", "values": {"conductivity_W_per_m_K": null}, "structure": {"origin_choice": 2, "cell": {"a": 5.232, "c": 10.114}, "sites": [["Cs", "2c", 0.25, 0.25, 0.2875], ["Ag", "2c", 0.25, 0.25, 0.8975], ["Br", "2a", 0.75, 0.25, 0], ["Br", "2c", 0.25, 0.25, 0.6391]], "relaxed_in": "r²SCAN+rVV10", "starting_structure": "a calculated one from the Materials Project"}, "ground_state": {"method": "r²SCAN+rVV10", "program": "dft", "energy_above_hull_meV_per_atom": 0, "magnetic_order": "none"}, "notes_on_the_results": {"notes": ["The conductivity isn't settled, since the fitted force constants give imaginary phonons, among them a long sound wave of 3i cm⁻¹ at q = (1/11, 1/11, 0) (in the Brillouin zone of P4/nmm), moving the atoms mostly perpendicular to c, with 41% of its kinetic energy on Br (23% on Br1 and 18% on Br2), 30% on Ag and 29% on Cs, which may be the fit's error or a real instability.", "With the imaginary modes simply left out, phono3py gives 0.51 W/(m K) at 300 K, as a mean over directions, with principal values from 0.35 to 0.59. That is by relaxation times and tunnelling, and without four-phonon scattering. It may be far off, and counts as no value. In our test in DFT, five real crystals with modes of up to 110i cm⁻¹ came out at 0.3 to 1.9 times their measured conductivities.", "A separate calculation of its harmonic spectrum, by frozen waves, found no imaginary mode at its own wavevectors."]}, "run_times": {"this_property": ["Drawing of randomly displaced supercells: 1 s on 4 vCPUs (AMD EPYC).", "r²SCAN+rVV10 single point, 56 runs: from 10 s (24 atoms, 4 k-points) to 22 s (32 atoms, 4 k-points) on 4 vCPUs (AMD EPYC), summing to 15 min.", "r²SCAN+rVV10 single point, 38 runs: from 7 s (24 atoms, 12 k-points) to 12 s (40 atoms, 4 k-points) on 16 vCPUs (AMD EPYC), summing to 5.9 min.", "r²SCAN DFPT permittivity and Born charges with their ground state (8 atoms, 75 k-points, further k-points of its own for the field's response): 11 s on 16 vCPUs (AMD EPYC).", "phono3py, harmonic phonons, after a fit of force constants to given forces (8 atoms, 1,183 q-points): 10 s on 16 vCPUs (AMD EPYC).", "phono3py, phonon Boltzmann transport by relaxation times with three-phonon scattering, after a fit of force constants to given forces (8 atoms, 1,183 q-points): 62 s on 16 vCPUs (AMD EPYC).", "Together these used 3.0 vCPU-hours."]}}